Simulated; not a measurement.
{"formula": "TiVO3", "space_group": "R3c", "property": "spontaneous polarisation and its reversal", "method": {"name": "r²SCAN+U (U = 1.4 eV on Ti and 1 eV on V), by the Berry phase along a path from a relaxed non-polar structure, at 0 K", "program": "The DFT code, with our own scripts for that structure, the path, the branch and the barrier", "known_error": "In our tests on 22 ferroelectric phases, the polarisation at 0 K was typically 28% from the one measured at finite temperature and usually too high, by half or more in all five with barriers under 5 meV per atom. At worst it was 6.6 times the measured one in SrBi₂Ta₂O₉ and 3.5 times in Sn₂P₂S₆, or 1.9 and 2.3 times other published values, which we took up only after seeing those misses. No measurement tests the barrier or the field."}, "notes": ["Those differ slightly, which adds to the error of any difference between the runs, and can by itself fail a check.", "The polarisation is the change from the reference, a non-polar structure halfway to the reversed crystal, on the one branch that the Berry phase follows over 7 points of a path from there to the crystal, which are interpolated and not relaxed. It is the charge that this route carries, and one that moves other atoms, or turns whole molecules, can give another size or the opposite sign.", "The reference was relaxed with its symmetry held, and is given with its own axes, origin and order of sites.", "The shifts of the crystal's sites run from the reference to the crystal, and are measured from the mean of the O atoms.", "The reference is the top of the path. Another route could be easier.", "The ideal field comes from the path's steepest slope of the energy against the polarisation, with the whole crystal turning over at once. Real crystals switch at far lower fields, by moving the walls between domains, if they don't break down first.", "The search went on to far references, which take a large shear, or a shift of over 1.2 Å for some atom or 0.56 Å as a root mean square.", "Of four far references that were found, DFT was given only the two that a learned potential, PET-OMat, chose after relaxing each itself. No value here is the potential's.", "The remaining notes are on the crystal's structure and ground state.", "In our tests on oxides, the gap in r²SCAN with a U missed measured ones by 0.5 eV on average, and was about as often too wide as too narrow.", "r²SCAN+U can choose the wrong magnetic order, or give one to a crystal that really has none."], "caution": "The crystal's structure or ground state is in some doubt; see the notes after the results.", "values": {"spontaneous_polarisation_μC_per_cm2": 115, "switching_barrier_upper_bound_meV_per_atom": 279, "polar_well_depth_upper_bound_meV_per_atom": 279, "ideal_switching_field_upper_bound_MV_per_cm": 61.2, "its_components_along_the_axes_μC_per_cm2": {"c": 115}, "quanta_between_branches_μC_per_cm2": {"c": 215}, "shifts_along_the_polarisation_Å": {"Ti": 0.91, "V": 0.21, "O": 0.0}, "reference_band_gap_eV": 0.45, "reference_energy_above_the_crystal_meV_per_atom": 279, "reference_structure": {"space_group": "R-3c", "cell": {"a": 5.33, "c": 13.167}, "sites": [["Ti", "6a", 0, 0, 0.25], ["V", "6b", 0, 0, 0], ["O", "18e", 0.3425, 0, 0.25]]}}, "structure": {"cell": {"a": 5.079, "c": 13.973}, "sites": [["Ti", "6a", 0, 0, 0], ["V", "6a", 0, 0, 0.2003], ["O", "18b", 0.0122, 0.3689, 0.2685]], "relaxed_in": "r²SCAN+U (U = 1.4 eV on Ti and 1 eV on V)", "starting_structure": "a calculated one from the Materials Project"}, "ground_state": {"method": "r²SCAN+U", "program": "dft", "energy_above_hull_meV_per_atom": 16, "magnetic_order": "antiferromagnetic"}, "notes_on_the_results": {"notes": ["The path has a gap at every point that was calculated.", "Another reference, in space group R-3c, lies 344 meV per atom above the crystal. It gives no polarisation, since it came out with no gap, or one under 0.15 eV, which in a magnet may be a failing of the calculation.", "A far one, in space group Imma, lies 340 meV per atom above the crystal. It gives no polarisation, since the moments change on the way to it.", "A far one, in space group R-3m, lies 652 meV per atom above the crystal. It gives no polarisation, since it came out with no gap, or one under 0.15 eV, which in a magnet may be a failing of the calculation.", "The remaining notes are on the crystal's structure and ground state.", "The crystal lies 16 meV per atom above another structure of this formula, one from the Materials Project in space group R-3."]}, "run_times": {"this_property": ["r²SCAN+U relaxation, 5 runs (10 atoms, spin-polarised): from 34 s (7×7×7 k-mesh, 2 steps) to 90 s (6×6×6 k-mesh, 8 steps) on 16 vCPUs (AMD EPYC), summing to 4.4 min.", "r²SCAN+U single point (10 atoms, 1,024 k-points, spin-polarised): 40 s on 16 vCPUs (AMD EPYC).", "r²SCAN+U relaxation, 3 runs (10 atoms, spin-polarised): from 11 s (6×6×6 k-mesh, 8 steps) to 29 s (180 k-points, 12 steps) on 16 vCPUs (AMD EPYC), summing to 55 s.", "r²SCAN+U single point (10 atoms, 7×7×7 k-mesh, spin-polarised): 13 s on 4 vCPUs (AMD EPYC).", "r²SCAN+U single point (10 atoms, 7×7×7 k-mesh, spin-polarised): 13 s on 16 vCPUs (AMD EPYC).", "r²SCAN+U single point with band energies, 5 runs (10 atoms, 7×7×7 k-mesh, spin-polarised): from 8 s (bands at 41 k-points) to 16 s (bands at 285 k-points) on 16 vCPUs (AMD EPYC), summing to 54 s.", "r²SCAN+U single point with Berry-phase polarisation, 7 runs (10 atoms, 7×7×7 k-mesh, spin-polarised): 70 s to 1.7 min each on 4 vCPUs (AMD EPYC), summing to 11 min.", "r²SCAN+U single point with Berry-phase polarisation, 9 runs (10 atoms, 7×7×7 k-mesh, spin-polarised): 32 s to 1.7 min each on 16 vCPUs (AMD EPYC), summing to 10 min.", "The learned potential PET-OMat, screening of polarisation-switching paths (10 atoms, 4 paths): 14 s on 4 vCPUs (AMD EPYC).", "Together these used 5.4 vCPU-hours."]}}